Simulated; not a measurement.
{"material": "amorphous Si₈₉Al₁₁ oxynitride with 10% N", "family": "silicate glasses and oxynitrides", "design": {"base": "Si", "second": "Al", "second_percent": 11, "third": null, "third_percent": 0, "fourth": null, "fourth_percent": 0, "nitrogen": 10}, "nominal_atomic_percent": {"Al": 3.86, "N": 6.49, "O": 58.45, "Si": 31.2}, "method": "The learned potential PET-MAD-S 1.6 cooled 6 melts of about 98 atoms (starting temperature 4300 to 4500 K) at 94 to 99 K/ps, with its pressure corrected to DFT's, to 45% of their starting temperature, and then to 300 K in a few ps. r²SCAN+rVV10 then relaxed each glass's atoms and volume at 0 K. Springs kept the hot anions from pairing. So fast a quench leaves more disorder than a real glass has, and the composition may really crystallise or unmix. VASP then calculated the cells in r²SCAN+rVV10 at one k-point, without spin. A cell counts as relaxed if no force is over 0.15 eV/Å. A learned potential proposes how the ions follow a strain or a field, and directions in which it slides are pinned. That can leave one cell's modulus a fifth too high. The moduli are Voigt's averages, an upper bound. Neighbours are counted within 1.32 times the cation's usual distance to its three nearest anions, and their means are over the cations. The mean bond length averages each kind of bond's median. The formation energy is from the elements' crystals and molecules, whose runs had their own cutoff and k-meshes, with no correction. The electrons' responses are plain r²SCAN's. The spectrum is of independent electrons on a finer mesh, with the empty bands raised by HSE06's shift. Tauc's line is fitted where α is 30,000 to 200,000 per cm, and no gap is given where it ends well below the cells' lowest transitions. The index is at 633 nm, from ε∞ in a finite field, with that spectrum's dispersion.", "check_against_measurements": {"summary": "Against measurements on dense films and bulk glasses of oxides and oxynitrides, this method's mean error, and its root-mean-square error in a change, were: density 1% low and 5% (45 cases); Young's modulus 18% low and 21% (29 cases); index 1% high and 3% (34 cases); dielectric constant κ 3% low and 37% (76 cases); Tauc gap 13% low and 23% (31 cases, and 1 with no value). Over amorphous materials of all sorts, they were 1% high and 2% for 50 bond lengths, and 1% high and 13% for 53 coordination numbers. No formation energy or thermal conductivity was compared.", "properties": {"density": {"bar": "met", "least_change_taken_as_resolved": "12%"}, "Young's modulus": {"bar": "missed, with an error in a change of 21% (23% among films), against a bar of 11% and 64% for predicting no change", "least_change_taken_as_resolved": "26%"}, "refractive index": {"bar": "missed, with an error in a change of 4.1% among films, against a bar of 3.5% and 19% for predicting no change", "least_change_taken_as_resolved": "7%"}, "dielectric constant κ": {"bar": "missed, with an error in a change of 37% (45% among films), against a bar of 15% and 90% for predicting no change", "least_change_taken_as_resolved": "57%"}, "Tauc gap": {"bar": "missed, with an error in a change of 23%, against a bar of 9% and 39% for predicting no change", "least_change_taken_as_resolved": "26%"}, "mean bond length": {"bar": "missed, with an error in a change of 2.7% among films, against a bar of 2% and 22% for predicting no change", "least_change_taken_as_resolved": "4%"}, "mean coordination number": {"bar": "missed, with an error in a change of 13% (15% among films), against a bar of 10% and 69% for predicting no change", "least_change_taken_as_resolved": "17%"}}}, "density_g_per_cm3": {"mean": 2.48, "standard_error": 0.018, "cells": 6}, "youngs_modulus_gpa": {"mean": 93.823, "standard_error": 4.201, "cells": 6}, "refractive_index": {"mean": 1.555, "standard_error": 0.004, "cells": 4}, "static_dielectric_constant": {"mean": 4.727, "standard_error": 0.062, "cells": 4}, "tauc_gap_ev": {"mean": 6.179, "standard_error": 0.177, "cells": 4}, "mean_coordination": {"mean": 3.981, "standard_error": 0.01, "cells": 6}, "mean_bond_length_angstrom": {"mean": 1.65, "standard_error": 0.001, "cells": 6}, "formation_energy_ev_per_atom": {"mean": -2.731, "standard_error": 0.011, "cells": 6}, "reuss_lower_bound_on_youngs_modulus_gpa": 85.57, "neighbours": {"Al": {"N": {"number": 0.636, "median_distance_angstrom": 1.899}, "O": {"number": 3.318, "median_distance_angstrom": 1.75}}, "N": {"Al": {"number": 0.368, "median_distance_angstrom": 1.899}, "Si": {"number": 2.553, "median_distance_angstrom": 1.719}}, "O": {"Al": {"number": 0.212, "median_distance_angstrom": 1.75}, "Si": {"number": 1.849, "median_distance_angstrom": 1.622}}, "Si": {"N": {"number": 0.527, "median_distance_angstrom": 1.719}, "O": {"number": 3.457, "median_distance_angstrom": 1.622}}}, "spectrum": {"note": "Near and below the gap it includes the defect states that so fast a quench leaves.", "photon_energy_ev": [5.2, 5.7, 6.2, 6.7, 7.2, 7.7, 8.2, 8.7, 9.2], "epsilon_2": [0.004, 0.015, 0.034, 0.071, 0.165, 0.28, 0.426, 0.652, 0.919]}, "notes_on_the_results": {"remarks": ["HSE06's highest filled and lowest empty levels at Γ, which may be a defect's, lie 5.47, 4.87, 4.96, 4.94 eV apart in the cells. It puts the six levels on each side of the gap 1.06 eV further apart, on average, than r²SCAN does.", "Tauc's line is fitted to the cells' mean r²SCAN spectrum of independent electrons, raised by that much, where α is 30,000 to 200,000 cm⁻¹. α first reaches 10,000 cm⁻¹ at 6.55 eV and 100,000 cm⁻¹ at 8.25 eV.", "The cells' own indices are 1.551, 1.557, 1.565, 1.546, and those cells' mean density is 2.457 g/cm³."]}, "run_times": ["melt and quench on the learned potential PET-MAD-S 1.6 (with VASP's single points, to correct its pressure), 6 runs (97 to 100 atoms): 5,489 to 6,370 s each on 4 vCPUs (AMD EPYC).", "r²SCAN+rVV10 relaxation in VASP, 6 runs (97 to 100 atoms): 258 to 572 s each on 16 vCPUs (AMD EPYC).", "r²SCAN response to a field in VASP, 4 runs (97 to 100 atoms): 805 to 2,055 s each on 16 vCPUs (AMD EPYC, Intel Xeon).", "r²SCAN response to a field in VASP (again, by damped steps, as the Born charges had missed their sum rule), 3 runs (97 to 100 atoms): 1,116 to 1,960 s each on 16 vCPUs (AMD EPYC, Intel Xeon).", "r²SCAN+rVV10 force constants in VASP, 4 runs (97 to 100 atoms): 421 to 723 s each on 16 vCPUs (AMD EPYC).", "r²SCAN+rVV10 elastic constants in VASP, 6 runs (97 to 100 atoms): 551 to 983 s each on 16 vCPUs (AMD EPYC).", "HSE06 levels in VASP, 4 runs (97 to 100 atoms): 91 to 182 s each on 16 vCPUs (AMD EPYC).", "r²SCAN optical spectrum in VASP, 4 runs (97 to 100 atoms): 405 to 739 s each on 16 vCPUs (AMD EPYC, Intel Xeon)."]}